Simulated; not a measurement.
{"material": "ZrO2 with Si on 12.5% of the cation sites, with the dopants filling adjacent cation planes in turn, normal to the polar phase's a axis, stress-free", "wanted": "its permittivity, stiffness and piezoelectric constants", "series": ["ZrO2 with 4 Si on cation sites, in a cell of 32 formula units, stress-free: the dopants' arrangement changes", "ZrO2 with 4 X on cation sites, in a cell of 32 formula units, with the dopants filling adjacent cation planes in turn, normal to the polar phase's a axis, stress-free: the element X changes"], "method": "Plane-wave PAW DFT in our DFT code, at 0 K, in a neutral periodic cell of 32 formula units, Zr28Si4O64, with a smooth cutoff centred at 570 eV (510 in HSE06). Structures were searched with the learned potential PET-MAD, and relaxed on the forces of r²SCAN+rVV10. The search for the tetragonal phase leans against forms in which Hf and Zr lose their eighth bond, so such a form can lie lower. The cell's edges are relaxed and its angles held, but for the monoclinic one. Values in r²SCAN, PBEsol, LDA and HSE06 are each relaxed again in that functional, on its own lattice. Gaps are between the last filled and the first empty level on four k-points that include Γ, after a search for lower electronic states. Optical permittivities and Born charges are by perturbation theory, on k-points that our DFT code refines. The ions' harmonic response, the stiffness and the Berry phases are by finite differences on the k-point (¼, ¼, ¼), and in HSE06 on those four points.", "definitions": "Permittivities are relative and at fixed strain, stiffnesses are at fixed field, and piezoelectric constants are the proper ones. All are those of one domain, with no part from moving walls, hopping defects or a change of phase. Axes 1, 2 and 3 are x, y and z, which lie along or near each cell's a, b and c. In the polar phase a is the long axis, and c points along the polarisation as counted from the fluorite structure. The tetragonal phase has a cell like the fluorite's, and its fourfold axis is that of its largest shift, which is usually a. d33f is along c, with the plane across it clamped. A mean is a third of the trace. The effective polar frequency is that at which one vibration with all the Born charges' strength would give the ions' part of the permittivity. The shifts are means along axis 3, for a field or a strain along it, and linearity is tested only there. Coordinations are Hoppe's effective ones.", "known_errors": ["Mean errors of r²SCAN+rVV10 against measurements at room temperature, with marks that were set beforehand: monoclinic and polar fluorites' static permittivity, 17% on 4 values (mark 25%); bulk yttria-stabilised zirconia's static permittivity, 21% on 4 values (mark 20%) and 44% on 1 change with doping, which misses; doped tetragonal and cubic films' static permittivity, 41% on 6 values (mark 25%), which misses; yttria-stabilised zirconia's optical permittivity, 9% on 1 value (mark 10%).", "For HfO2 and its alloys alone, the sizes were off by these amounts: static permittivity −31 to +145% (8 values).", "For ZrO2 and its alloys alone, the sizes were off by these amounts: static permittivity −11 to +27% (6 values); optical permittivity +9% (1 value).", "Laboratories differ by up to about half on these permittivities. Stiffnesses, piezoelectric constants, strained films and uncompensated vacancies weren't checked against measurements.", "Against denser k-meshes, in one or two doped cells, the semilocal permittivities, stiffnesses and e33 moved by 0.2% at most, and the shears' e by under 2%, but the one k-point splits tetragonal HfO2's two equal principal values by up to 6%.", "In 16 polar cells VASP, along our DFT code's patterns of shifts, differed on average by 2.9% in the ions' part of ε33, 3.7% in e33 and 0.6% in C33.", "In 3 doped hafnias, the standard deviation between two or three quasi-random arrangements was 0 to 2% in the monoclinic phase's mean static permittivity, 1 to 5% in the polar one's, 18 to 39% in the tetragonal one's and 7 to 43% in e33.", "In 5 doped zirconias, the standard deviation between two or three quasi-random arrangements was 0 to 1% in the monoclinic phase's mean static permittivity, 1 to 10% in the polar one's, 2 to 7% in the tetragonal one's and 3 to 32% in e33."], "doubts": ["Some of these results are doubtful; see the notes after them."], "phases": {"polar orthorhombic (Pca2₁)": {"mean_static_permittivity": {"r²SCAN+rVV10": 27.3, "r²SCAN": 28.1, "PBEsol": 28.5, "LDA": 28.3, "HSE06": 26.8}, "static_permittivity_11_22_33": {"r²SCAN+rVV10": [20.2, 27.4, 34.2], "r²SCAN": [20.6, 28.6, 35.1], "PBEsol": [21.4, 29.3, 35.0], "LDA": [20.4, 27.7, 36.7], "HSE06": [20.0, 27.4, 33.1]}, "mean_optical_permittivity": {"r²SCAN+rVV10": 4.9, "r²SCAN": 4.88, "PBEsol": 5.35, "LDA": 5.33, "HSE06": 4.55}, "e33_C_per_m2": {"r²SCAN+rVV10": -1.54, "r²SCAN": -1.28, "PBEsol": -1.45, "LDA": -2.02, "HSE06": -1.14}, "e31_C_per_m2": {"r²SCAN+rVV10": -0.6, "r²SCAN": -0.97, "PBEsol": -0.49, "LDA": 0.61, "HSE06": -1.16}, "e32_C_per_m2": {"r²SCAN+rVV10": -1.66, "r²SCAN": -1.53, "PBEsol": -1.56, "LDA": -1.74, "HSE06": -1.4}, "e15_C_per_m2": {"r²SCAN+rVV10": -0.03, "r²SCAN": -0.09, "PBEsol": -0.03, "LDA": 0.14, "HSE06": -0.12}, "e24_C_per_m2": {"r²SCAN+rVV10": 0.97, "r²SCAN": 0.95, "PBEsol": 1.01, "LDA": 1.15, "HSE06": 0.85}, "d33_pm_per_V": {"r²SCAN+rVV10": -3.2, "r²SCAN": -2.1, "PBEsol": -3.2, "LDA": -6.4, "HSE06": -1.6}, "d31_pm_per_V": {"r²SCAN+rVV10": 1.3, "r²SCAN": -0.7, "PBEsol": 1.6, "LDA": 7.6, "HSE06": -2.0}, "d32_pm_per_V": {"r²SCAN+rVV10": -3.9, "r²SCAN": -3.1, "PBEsol": -3.8, "LDA": -5.6, "HSE06": -2.4}, "d15_pm_per_V": {"r²SCAN+rVV10": -0.1, "r²SCAN": -1.1, "PBEsol": 0.0, "LDA": 2.8, "HSE06": -1.7}, "d24_pm_per_V": {"r²SCAN+rVV10": 12.5, "r²SCAN": 12.7, "PBEsol": 14.2, "LDA": 15.5, "HSE06": 11.0}, "d33f_pm_per_V": {"r²SCAN+rVV10": -4.21, "r²SCAN": -3.5, "PBEsol": -4.11, "LDA": -5.53, "HSE06": -3.03}, "C11_C22_C33_GPa": {"r²SCAN+rVV10": [335, 368, 373], "r²SCAN": [315, 367, 371], "PBEsol": [325, 355, 359], "LDA": [346, 374, 377], "HSE06": [311, 380, 381]}, "C23_C13_C12_GPa": {"r²SCAN+rVV10": [139, 119, 146], "r²SCAN": [140, 108, 138], "PBEsol": [135, 118, 142], "LDA": [142, 144, 162], "HSE06": [143, 103, 137]}, "C44_C55_C66_GPa": {"r²SCAN+rVV10": [82, 66, 106], "r²SCAN": [80, 60, 100], "PBEsol": [76, 62, 101], "LDA": [79, 67, 109], "HSE06": [83, 58, 102]}, "Hill_bulk_and_shear_moduli_GPa": {"r²SCAN+rVV10": [209, 93], "r²SCAN": [202, 89], "PBEsol": [203, 88], "LDA": [221, 92], "HSE06": [202, 91]}, "gap_eV": {"r²SCAN+rVV10": 3.99, "r²SCAN": 3.98, "PBEsol": 3.49, "LDA": 3.51, "HSE06": 5.17}, "lattice_constants_A": {"r²SCAN+rVV10": [5.205, 5.016, 5.059], "r²SCAN": [5.221, 5.027, 5.073], "PBEsol": [5.193, 5.009, 5.049], "LDA": [5.144, 4.975, 5.012], "HSE06": [5.205, 5.012, 5.058]}, "what_explains_them_in_r²SCAN+rVV10": {"volume_per_cation_site_A3": 33.02, "density_g_per_cm3": 5.8, "by_element": {"Si": {"coordination": 5.1, "bond_A": 1.773, "bader_charge_e": 3.3, "mean_born_charge_e": 4.24, "shift_against_O_pm_per_MV_per_cm": 0.38, "shift_against_O_pm_per_percent_of_strain": -0.97}, "Zr": {"coordination": 6.5, "bond_A": 2.136, "bader_charge_e": 2.69, "mean_born_charge_e": 5.33, "shift_against_O_pm_per_MV_per_cm": 1.33, "shift_against_O_pm_per_percent_of_strain": -1.05}, "O": {"coordination": 2.9, "bond_A": 2.049, "bader_charge_e": -1.38, "mean_born_charge_e": -2.6}}, "largest_shear_stress_that_the_held_shape_leaves_GPa": 0.8, "anions'_mean_polar_shift_A": 0.185, "effective_polar_frequency_per_cm": 292, "ions'_part_of_the_permittivity_33": {"linear": 29.3, "between fields of ±1 MV/cm": 29.5}, "with_the_ions_clamped": {"e33_C_per_m2": 0.48, "C33_GPa": 439}, "ions'_part_of_e33_C_per_m2": {"linear": -2.03, "between strains of ±0.5%": -2.03}}}, "tetragonal (P4₂/nmc)": {"mean_static_permittivity": {"r²SCAN+rVV10": 27.6, "r²SCAN": 29.1, "PBEsol": 29.0, "LDA": 26.4, "HSE06": 28.7}, "static_permittivity's_principal_values": {"r²SCAN+rVV10": [18.6, 30.9, 33.2], "r²SCAN": [19.0, 32.8, 35.6], "PBEsol": [19.8, 32.7, 34.5], "LDA": [19.0, 29.5, 30.8], "HSE06": [19.0, 32.2, 34.7]}, "mean_optical_permittivity": {"r²SCAN+rVV10": 4.84, "r²SCAN": 4.82, "PBEsol": 5.28, "LDA": 5.27, "HSE06": 4.49}, "Hill_bulk_and_shear_moduli_GPa": {"r²SCAN+rVV10": [186, 73]}, "gap_eV": {"r²SCAN+rVV10": 4.39, "r²SCAN": 4.36, "PBEsol": 3.9, "LDA": 3.92, "HSE06": 5.55}, "lattice_constants_A": {"r²SCAN+rVV10": [5.153, 5.095, 5.083], "r²SCAN": [5.176, 5.107, 5.096], "PBEsol": [5.139, 5.089, 5.072], "LDA": [5.081, 5.052, 5.031], "HSE06": [5.163, 5.093, 5.082]}, "share_of_Hf_and_Zr_with_eight_bonds_of_those_that_vacancies_allow": {"r²SCAN+rVV10": 0.5, "r²SCAN": 0.5, "PBEsol": 0.5, "LDA": 0.5, "HSE06": 0.5}, "what_explains_them_in_r²SCAN+rVV10": {"volume_per_cation_site_A3": 33.36, "density_g_per_cm3": 5.74, "by_element": {"Si": {"coordination": 4.0, "bond_A": 1.656, "bader_charge_e": 3.3, "mean_born_charge_e": 3.81, "shift_against_O_pm_per_MV_per_cm": 0.08}, "Zr": {"coordination": 6.6, "bond_A": 2.145, "bader_charge_e": 2.7, "mean_born_charge_e": 5.34, "shift_against_O_pm_per_MV_per_cm": 1.27}, "O": {"coordination": 2.7, "bond_A": 2.019, "bader_charge_e": -1.39, "mean_born_charge_e": -2.57}}, "largest_shear_stress_that_the_held_shape_leaves_GPa": 0.3, "anions'_mean_tetragonal_shift_along_a_b_c_A": [0.31, 0.03, 0.0], "effective_polar_frequency_per_cm": 284, "ions'_part_of_the_permittivity_33": {"linear": 28.3, "between fields of ±1 MV/cm": 28.4}}}, "monoclinic (P2₁/c)": {"mean_static_permittivity": {"r²SCAN+rVV10": 19.4, "r²SCAN": 19.7, "PBEsol": 19.8, "LDA": 18.8, "HSE06": 19.1}, "static_permittivity's_principal_values": {"r²SCAN+rVV10": [15.7, 20.5, 21.8], "r²SCAN": [16.0, 20.9, 22.2], "PBEsol": [16.4, 20.9, 22.3], "LDA": [15.7, 19.8, 21.0], "HSE06": [15.7, 20.3, 21.3]}, "mean_optical_permittivity": {"r²SCAN+rVV10": 4.7, "r²SCAN": 4.68, "PBEsol": 5.12, "LDA": 5.11, "HSE06": 4.37}, "Hill_bulk_and_shear_moduli_GPa": {"r²SCAN+rVV10": [195, 85]}, "gap_eV": {"r²SCAN+rVV10": 3.85, "r²SCAN": 3.86, "PBEsol": 3.37, "LDA": 3.37, "HSE06": 5.04}, "lattice_constants_A": {"r²SCAN+rVV10": [5.314, 5.147, 5.095], "r²SCAN": [5.328, 5.16, 5.112], "PBEsol": [5.3, 5.136, 5.1], "LDA": [5.254, 5.097, 5.059], "HSE06": [5.311, 5.15, 5.099]}, "what_explains_them_in_r²SCAN+rVV10": {"angles_deg": [90.0, 90.0, 99.4], "volume_per_cation_site_A3": 34.37, "density_g_per_cm3": 5.571, "by_element": {"Si": {"coordination": 4.6, "bond_A": 1.726, "bader_charge_e": 3.3, "mean_born_charge_e": 4.12, "shift_against_O_pm_per_MV_per_cm": 0.14}, "Zr": {"coordination": 6.4, "bond_A": 2.126, "bader_charge_e": 2.68, "mean_born_charge_e": 5.26, "shift_against_O_pm_per_MV_per_cm": 0.68}, "O": {"coordination": 2.9, "bond_A": 2.037, "bader_charge_e": -1.38, "mean_born_charge_e": -2.56}}, "largest_shear_stress_that_the_held_shape_leaves_GPa": 0.5, "effective_polar_frequency_per_cm": 351, "ions'_part_of_the_permittivity_33": {"linear": 15.8, "between fields of ±1 MV/cm": 15.8}}}}, "changes": {"from": "ZrO2 with Si on 12.5% of the cation sites, stress-free", "the tetragonal phase's mean static permittivity": {"r²SCAN+rVV10": -0.4, "r²SCAN": 0.6, "PBEsol": -1.0, "LDA": -0.9, "HSE06": 1.3, "methods_agree_on_the_sign": "no", "note": "In at least one method the other case's tetragonal cell is far from its pure phase."}, "the monoclinic phase's mean static permittivity": {"r²SCAN+rVV10": -2.3, "r²SCAN": -2.1, "PBEsol": -1.3, "LDA": -0.9, "HSE06": -2.1, "methods_agree_on_the_sign": "yes", "note": "In at least one method the other case's monoclinic cell is far from its pure phase."}}, "r²SCAN+rVV10_structure_of_the_polar_phase": {"cell_A": [[10.41, 0.0, 0.0], [0.0, 10.032, 0.0], [0.0, 0.0, 10.117]], "fractional_positions": {"Si": "0.9788 0.0224 0.9725; 0.9734 0.0371 0.4596; 0.0195 0.7237 0.7282; 0.0386 0.2462 0.2221", "Zr": "0.0116 0.7705 0.2769; 0.9913 0.4886 0.0088; 0.9787 0.4808 0.4899; 0.0190 0.2638 0.7450; 0.7819 0.9795 0.7554; 0.7665 0.9941 0.2461; 0.7442 0.7578 0.0091; 0.7425 0.7559 0.5106; 0.7668 0.4935 0.7547; 0.7584 0.4939 0.2536; 0.7436 0.2508 0.0019; 0.7321 0.2534 0.5039; 0.4874 0.9848 0.0036; 0.4846 0.9877 0.5083; 0.5164 0.7571 0.7565; 0.5137 0.7585 0.2589; 0.4888 0.4935 0.0026; 0.4793 0.4932 0.5016; 0.5165 0.2568 0.7533; 0.5106 0.2564 0.2484; 0.2565 0.9874 0.7622; 0.2653 0.9910 0.2573; 0.2187 0.7649 0.0093; 0.2273 0.7648 0.5207; 0.2625 0.4937 0.7510; 0.2516 0.5024 0.2442; 0.2438 0.2483 0.9942; 0.2309 0.2475 0.4885", "O": "0.8769 0.8899 0.9188; 0.8879 0.8163 0.6707; 0.8748 0.8969 0.4019; 0.8655 0.8261 0.1607; 0.9330 0.6112 0.8215; 0.8128 0.5824 0.5768; 0.9177 0.6063 0.3385; 0.8210 0.5744 0.0688; 0.8724 0.3601 0.8802; 0.8835 0.3485 0.6271; 0.8364 0.3749 0.3891; 0.9074 0.3363 0.1458; 0.9415 0.1002 0.8302; 0.8387 0.0780 0.5611; 0.9439 0.1229 0.3151; 0.8379 0.0776 0.0657; 0.6229 0.8889 0.8786; 0.6418 0.8933 0.6305; 0.6160 0.8937 0.3793; 0.6332 0.8942 0.1282; 0.6784 0.6527 0.8338; 0.5669 0.6611 0.5781; 0.6762 0.6555 0.3368; 0.5748 0.6540 0.0861; 0.6185 0.3876 0.8793; 0.6332 0.3934 0.6277; 0.5975 0.3876 0.3756; 0.6416 0.3850 0.1260; 0.6917 0.1539 0.8202; 0.5683 0.1541 0.5781; 0.6821 0.1569 0.3241; 0.5790 0.1505 0.0763; 0.3619 0.8516 0.8837; 0.3832 0.8591 0.6356; 0.3588 0.8550 0.3854; 0.3840 0.8569 0.1323; 0.4263 0.5915 0.8260; 0.3165 0.5985 0.5832; 0.4220 0.5936 0.3230; 0.3167 0.5940 0.0713; 0.3670 0.3575 0.8736; 0.3827 0.3551 0.6241; 0.3450 0.3665 0.3716; 0.3882 0.3588 0.1219; 0.4312 0.0902 0.8306; 0.3089 0.0845 0.5758; 0.4251 0.0990 0.3389; 0.3257 0.0915 0.0810; 0.1151 0.9374 0.9245; 0.1268 0.8557 0.6767; 0.1017 0.9239 0.4129; 0.1389 0.8742 0.1615; 0.1576 0.6691 0.8312; 0.0625 0.6422 0.5916; 0.1696 0.6525 0.3552; 0.0768 0.6377 0.1087; 0.1171 0.3995 0.8697; 0.1357 0.3846 0.6115; 0.0801 0.3695 0.3512; 0.1374 0.3667 0.1220; 0.1873 0.1692 0.8106; 0.0628 0.1409 0.5525; 0.1761 0.1675 0.2923; 0.0620 0.1422 0.0672"}}, "notes_on_the_results": {"doubts": ["The methods disagree widely on the polar phase's e33, in C/m²: from -2.02 to -1.14.", "In every method the tetragonal cell has distorted with the cell's own period, and only 50% of the Hf and Zr that could have eight bonds keep them. That can halve its permittivity.", "In r²SCAN+rVV10 the monoclinic cell lies 25% of the way from the pure phase to the tetragonal phase, so its permittivity can be far from an undistorted one's."]}, "run_times": ["one phase's search with PET-MAD, and its r²SCAN+rVV10 relaxations in our DFT code, 6 runs (96 atoms): 205 to 1,185 s each on 8 vCPUs (Intel Xeon).", "r²SCAN+rVV10 relaxations and responses to fields and strains, for 3 phases, in our DFT code (96 atoms): 2,348 s on 16 vCPUs (AMD EPYC).", "the phases relaxed again in r²SCAN, in our DFT code, with steps from PET-MAD (96 atoms): 356 s on 8 vCPUs (Intel Xeon).", "r²SCAN relaxations and responses to fields and strains, for 3 phases, in our DFT code (96 atoms): 1,407 s on 16 vCPUs (AMD EPYC).", "the phases relaxed again in PBEsol, in our DFT code, with steps from PET-MAD (96 atoms): 150 s on 8 vCPUs (Intel Xeon).", "PBEsol relaxations and responses to fields and strains, for 3 phases, in our DFT code (96 atoms): 2,109 s on 16 vCPUs (Intel Xeon).", "the phases relaxed again in LDA, in our DFT code, with steps from PET-MAD (96 atoms): 126 s on 8 vCPUs (AMD EPYC).", "LDA relaxations and responses to fields and strains, for 3 phases, in our DFT code (96 atoms): 715 s on 16 vCPUs (AMD EPYC).", "HSE06 relaxations and responses to fields and strains, for 3 phases, in our DFT code (96 atoms): 10,654 s on 16 vCPUs (AMD EPYC)."]}